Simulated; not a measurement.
{"formula": "PbMgSn2Cl8", "space_group": "P2/m", "property": "electric field gradients and quadrupole couplings", "method": {"name": "r²SCAN+rVV10", "program": "dft", "known_error": "In our tests on 74 crystals, 83 quadrupole couplings of various elements lay typically 10% from the measured ones, and within 25% four times in five, though small ones can be far off."}, "notes": ["The gradients are for atoms at rest. Vzz is the tensor's principal value of largest size. A coupling is the size of eQVzz/h, for the isotope's tabulated quadrupole moment Q (Stone, IAEA, INDC(NDS)-0833, 2021). A site's number counts its element's sites in the structure's order.", "Spin–orbit coupling is left out, which can move the gradients at and beside Pb and Sn. In our tests it moved some heavy elements' by next to nothing, and Bi's in Bi₂Se₃ by over half.", "We haven't compared a gradient at Pb with measurement, so the known error doesn't cover it.", "The remaining notes are on the crystal's structure and ground state.", "Without spin–orbit coupling, the gap in r²SCAN+rVV10 of a halide of Tl or Pb is typically about 10% too narrow.", "With spin–orbit coupling a gap in r²SCAN+rVV10 is usually too narrow, so it needn't be nearer the real one than the gap without."], "caution": "Some of these results are doubtful; see the notes after them.", "values": {"sites": {"Pb": {"Vzz_1e21_V_per_m2": 10.1, "asymmetry": 0.83}, "Mg": {"Vzz_1e21_V_per_m2": -0.159, "asymmetry": 0.83, "isotope": "25Mg", "quadrupole_coupling_size_MHz": 0.764, "highest_NQR_line_MHz": 0.208}, "Sn": {"Vzz_1e21_V_per_m2": -1.37, "asymmetry": 0.96}, "Cl1": {"Vzz_1e21_V_per_m2": -7.25, "asymmetry": 0.23, "Vzz_axis": "at 81° to its shortest bond (to Sn)", "isotope": "35Cl", "quadrupole_coupling_size_MHz": 14.3, "highest_NQR_line_MHz": 7.22}, "Cl2": {"Vzz_1e21_V_per_m2": -8.69, "asymmetry": 0.78, "Vzz_axis": "at 77° to its shortest bond (to Mg)", "isotope": "35Cl", "quadrupole_coupling_size_MHz": 17.2, "highest_NQR_line_MHz": 9.41}, "Cl3": {"Vzz_1e21_V_per_m2": -8.08, "asymmetry": 0.41, "Vzz_axis": "at 82° to its shortest bond (to Mg)", "isotope": "35Cl", "quadrupole_coupling_size_MHz": 16.0, "highest_NQR_line_MHz": 8.21}}}, "structure": {"cell": {"a": 6.255, "b": 8.284, "c": 6.499, "beta": 90.34}, "sites": [["Pb", "1a", 0, 0, 0], ["Mg", "1b", 0, 0.5, 0], ["Sn", "2l", 0.5, 0.2644, 0.5], ["Cl", "2m", 0.2564, 0, 0.6369], ["Cl", "2n", 0.2241, 0.5, 0.6775], ["Cl", "4o", 0.2354, 0.279, 0.1436]], "relaxed_in": "r²SCAN+rVV10", "starting_structure": "a calculated one from the Alexandria database"}, "ground_state": {"method": "r²SCAN+rVV10", "program": "dft", "energy_above_hull_meV_per_atom": 77, "magnetic_order": "none"}, "notes_on_the_results": {"notes": ["By Löwdin's projections, Cl1's p orbital along the axis of Vzz holds 1.93 electrons, and the two across it 1.76 each on average; Cl2's p orbital along the axis of Vzz holds 1.95 electrons, and the two across it 1.80 each on average; Cl3's p orbital along the axis of Vzz holds 1.95 electrons, and the two across it 1.81 each on average. These counts move charge from anions to cations, so they compare only between sites with like neighbours, and to about 0.03 electron. In our tests an imbalance of under 0.2 electron followed the gradient poorly.", "Where the asymmetry is near 1, Vzz's sign and axis say little."]}, "run_times": {"this_property": ["r²SCAN+rVV10 single point with electric field gradients (12 atoms, 108 k-points): 9 s on 16 vCPUs (Intel Xeon).", "r²SCAN+rVV10 single point (12 atoms, 108 k-points): 14 s on 16 vCPUs (Intel Xeon).", "Together these used 6.1 vCPU-minutes."]}}